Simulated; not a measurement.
{"formula": "Ho2FeGa8", "space_group": "P4/mmm", "property": "plasma frequency and Fermi velocity", "method": {"name": "r²SCAN", "program": "Our DFT code and BoltzTraP2 26.3.1", "known_error": "In our tests on 28 metals, its plasma frequencies missed the measured ones by 13% in the median and were mostly too high, most of all in the magnets Fe and FeSn, at 1.7 and 2.6 times the measured."}, "notes": ["BoltzTraP2 interpolated the bands from 918 irreducible k-points. The sums over the Fermi surface are at 300 K, without spin–orbit coupling. The plasma frequency is Drude's, unscreened. All electrons are taken to have one mean free path λ, which isn't calculated. Correlations that make electrons heavier are left out.", "These are the figures of the magnetic order that is given, and can change much with that order.", "The remaining notes are on the crystal's structure and ground state.", "Ho is calculated as trivalent, with its 4f electrons held in the core, so their moment and levels are left out. Its PAW file is pslibrary's, regenerated with an added f projector that was set by agreement with VASP.", "r²SCAN puts the magnetic metals Cr, Fe and Co too low in energy beside many of their compounds, so one that has been made can seem unstable, most of all where that element is among its competing phases.", "r²SCAN can give a metal moments that are too large, or that the real one lacks, and can choose the wrong order."], "structure": {"cell": {"a": 4.199, "c": 11.056}, "sites": [["Ho", "2g", 0, 0, 0.3079], ["Fe", "1a", 0, 0, 0], ["Ga", "2e", 0, 0.5, 0.5], ["Ga", "2h", 0.5, 0.5, 0.3063], ["Ga", "4i", 0, 0.5, 0.1179]], "relaxed_in": "r²SCAN", "starting_structure": "a calculated one from the Materials Project"}, "values": {"plasma_frequency_eV": 3.66, "rms_fermi_velocity_1e5_m_per_s": 5.38, "resistivity_times_mean_free_path_1e-16_ohm_m2": 21.3, "lowest_plasma_frequency_eV": 3.55, "highest_plasma_frequency_eV": 3.72, "resistivity_times_mean_free_path_along_best_axis_1e-16_ohm_m2": 20.5, "resistivity_times_mean_free_path_along_worst_axis_1e-16_ohm_m2": 23.2}, "ground_state": {"method": "r²SCAN", "program": "our DFT code", "energy_above_hull_meV_per_atom": 13, "magnetic_order_without_4f_moments": "antiferromagnetic"}, "notes_on_the_results": {"notes": ["The plasma frequency is 3.72 eV in the ab plane and 3.55 along c, with a root mean square of 3.66. On their own k-mesh, these sums have 0.31 states per eV and atom at the Fermi level.", "The resistivity times λ is 20.5 × 10⁻¹⁶ Ω m² in the ab plane and 23.2 along c, with a harmonic mean of 21.3."]}, "run_times": {"this_property": ["Our DFT code, r²SCAN single point with band energies, 10 runs (22 atoms, 243 k-points, spin-polarised): from 28 s (bands at 30 k-points) to 2.2 min (bands at 351 k-points) on 16 vCPUs (AMD EPYC), summing to 16 min.", "BoltzTraP2, band interpolation and Boltzmann transport, 5 runs (22 atoms, 16 bands): from 4 s (30 irreducible k-points) to 13 s (918 irreducible k-points) on 4 vCPUs (Intel Xeon), summing to 35 s.", "Together these used 4.3 vCPU-hours."]}}